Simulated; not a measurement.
{"formula": "Ta6MnFe5", "space_group": "Immm", "property": "plasma frequency and Fermi velocity", "method": {"name": "r²SCAN", "program": "The DFT code and BoltzTraP2 26.3.1", "known_error": "In our tests on 28 metals, its plasma frequencies missed the measured ones by 13% in the median and were mostly too high, most of all in the magnets Fe and FeSn, at 1.7 and 2.6 times the measured."}, "notes": ["The sums over the Fermi surface are at 300 K, without spin–orbit coupling. The plasma frequency is Drude's, unscreened. All electrons are taken to have one mean free path λ, which isn't calculated. Correlations that make electrons heavier are left out.", "These are the figures of the magnetic order that is given, and can change much with that order.", "The remaining notes are on the crystal's structure and ground state.", "r²SCAN puts the magnetic metals Cr, Fe and Co too low in energy beside many of their compounds, so one that has been made can seem unstable, most of all where that element is among its competing phases.", "r²SCAN can give a metal moments that are too large, or that the real one lacks, and can choose the wrong order."], "caution": "Some of these results are doubtful; see the notes after them.", "structure": {"cell": {"a": 4.328, "b": 6.099, "c": 13}, "sites": [["Ta", "4g", 0, 0.2492, 0], ["Ta", "8l", 0, 0.2505, 0.3336], ["Mn", "2b", 0, 0.5, 0.5], ["Fe", "2c", 0.5, 0.5, 0], ["Fe", "4i", 0, 0, 0.1659], ["Fe", "4j", 0.5, 0, 0.3331]], "relaxed_in": "r²SCAN", "starting_structure": "a calculated one from the Alexandria database"}, "values": {"plasma_frequency_eV": 4.0, "rms_fermi_velocity_1e5_m_per_s": 3.64, "resistivity_times_mean_free_path_1e-16_ohm_m2": 12.5, "lowest_plasma_frequency_eV": 3.67, "highest_plasma_frequency_eV": 4.36, "resistivity_times_mean_free_path_along_best_axis_1e-16_ohm_m2": 10.3, "resistivity_times_mean_free_path_along_worst_axis_1e-16_ohm_m2": 15.7, "spin_polarisation_of_current_percent": 26}, "ground_state": {"method": "r²SCAN", "program": "dft", "energy_above_hull_meV_per_atom": 48, "magnetic_order": "ferromagnetic"}, "notes_on_the_results": {"notes": ["The plasma frequency is 4.36 eV along b, 3.94 along a and 3.67 along c, with a root mean square of 4.00.", "The resistivity times λ is 10.3 × 10⁻¹⁶ Ω m² along b, 12.7 along a and 15.7 along c, with a harmonic mean of 12.5.", "The mean plasma frequency is 3.18 eV for the majority spin and 2.43 eV for the minority spin, which add in squares. In these sums the two spins have 0.56 and 0.10 states per eV and atom, with root-mean-square velocities of 3.15 and 5.60 × 10⁵ m/s. With one relaxation time, the current's spin polarisation is 26%, in favour of the majority spin.", "A check of the slopes at some points suggests that the interpolation makes the plasma frequency about 3% too low."]}, "run_times": {"this_property": ["r²SCAN single point with band energies, 45 runs (12 atoms, 576 k-points, spin-polarised): from 24 s (bands at 93 k-points) to 66 s (bands at 320 k-points) on 16 vCPUs, summing to 31 min.", "BoltzTraP2, band interpolation and Boltzmann transport, 4 runs (12 atoms): from 6 s (17 bands, 93 irreducible k-points) to 17 s (18 bands, 1,331 irreducible k-points) on 4 vCPUs (AMD EPYC), summing to 38 s.", "BoltzTraP2, band interpolation and Boltzmann transport, 2 runs (12 atoms, 18 bands): 60 s (4,098 irreducible k-points) and 7.3 min (10,774 irreducible k-points) on 32 vCPUs.", "Together these used 13 vCPU-hours."]}}